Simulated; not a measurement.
{"formula": "CaPdZn2", "space_group": "Pnma", "property": "optical response and colour of a metal", "method": {"name": "r²SCAN", "program": "dft", "known_error": "In our tests on 21 metals, its reflectance near 633 nm missed the measured one by 4 percentage points in the median, but by 19 to 28 in copper, TiN and AuAl₂, and in an earlier test by 38 in VN."}, "notes": ["The spectrum is that of independent particles, without local fields or spin–orbit coupling. The free electrons' damping isn't calculated, but taken as 0.1 eV. The transitions between bands are smeared by 0.1 eV, and their lifetimes, which would smooth peaks and dips, are left out.", "A reflectance is a flat surface's at normal incidence, and the colour is that of its mirror reflection in daylight. They and ε are means over polarisations. The film is free-standing and has that mean ε, and the sunlight is AM1.5G. The sphere is far smaller than the wavelength, and a value for a range is a mean over photon energy.", "The lowest plasmon is taken as the first energy at which ε₁ rises through zero with an ε₂ under 2, or under 5 if that zero is sharp. The strongest peak of energy loss can lie far higher."], "values": {"unscreened_plasma_energy_of_free_electrons_eV": 4.06, "least_unscreened_plasma_energy_over_polarisations_eV": 3.59, "polarisation_of_plasmon_and_onset": "along b", "lowest_plasmon_eV": 7.88, "interband_onset_eV": null, "reflectance_percent": {"450 nm": 55, "550 nm": 60, "633 nm": 65, "650 nm": 66}, "permittivity_at_633_nm": {"ε1": -9.1, "ε2": 14}, "interband_ε2": {"0.5 eV": 72, "0.75 eV": 53, "1 eV": 36, "1.25 eV": 27, "1.5 eV": 21, "2 eV": 14, "3 eV": 7.6, "5 eV": 4.6}, "plasmonic_quality_−ε1/ε2_at_633_nm": 0.64, "colour_CIELAB": {"L*": 82, "a*": 2, "b*": 5, "C*": 6}, "sunlight_absorbed_by_an_opaque_piece_percent": 34, "daylight_through_a_10_nm_film_percent": 32, "width_of_hyperbolic_range_eV": 0.0, "absorption_of_a_small_sphere_in_water_um2_per_um3": {"400 to 700 nm": 25, "700 to 1350 nm": 4.7}, "mean_interband_ε2_from_800_to_2500_nm": 39}, "structure": {"cell": {"a": 7.599, "b": 7.084, "c": 5.65}, "sites": [["Ca", "4c", 0.0382, 0.25, 0.1093], ["Pd", "4c", 0.3676, 0.25, 0.8502], ["Zn", "8d", 0.1587, 0.0591, 0.5836]], "relaxed_in": "r²SCAN", "starting_structure": "a guess, made by putting other elements into another crystal's structure, and relaxing or resizing it with learned potentials"}, "ground_state": {"method": "r²SCAN", "program": "dft", "energy_above_hull_meV_per_atom": 10, "magnetic_order": "none"}, "notes_on_the_results": {"notes": ["The free electrons' plasma energy is 4.06 eV (3.8 along a, 4.7 along b and 3.6 along c). The plasmon is given for light polarised along b, where the crystal conducts best. With the transitions between bands, the lowest plasmon lies at 7.88 eV, where that polarisation's ε₁ rises through zero and ε₂, with the free electrons' part, is 2.1. With such a loss a zero counts only if its width is under a fifth of its energy, and this one's width is 1.33 eV. By axis, the lowest plasmons are: none under 8 eV (a zero at 7.34 eV is too damped) along a, 7.88 eV along b and none under 8 eV (a zero at 6.48 eV is too damped) along c.", "For light polarised along b, the ε₂ of the transitions between bands is already over 1 at 0.3 eV, the lowest energy that is looked at, so no onset is given. A clear window, in which it stays under 1 just above the plasmon, is looked for only where the plasmon lies under 5 eV.", "At 633 nm, by axis, ε is −9.6 + 22i along a, −11 + 10i along b and −6.8 + 11i along c. Depending on the polarisation, it reflects 65% along a, 70% along b and 60% along c, a contrast of 10 points.", "The absorption of a small sphere of it in water has no strong, clear peak between 0.5 and 5 eV, but rises to 88 μm² per μm³ by 5 eV. The sphere's plasmon needs ε₁ near −3.5 and a small ε₂.", "From 7.34 eV to 7.86 eV, ε₁ is negative for one polarisation and positive for another, and that is the widest of several such stretches. But to count as hyperbolic it has to be larger in size than ε₂ in both, and no such range is 0.05 eV wide. Within that stretch it comes nearest at 7.60 eV, where ε is 0.51 + 2.8i along a, −0.47 + 2.4i along b and −0.28 + 3.1i along c."]}, "run_times": {"this_property": ["r²SCAN single point with independent-particle optics (16 atoms, 200 k-points, 100-point k-mesh for the optics, 234 bands, k·p interpolation between the k-points): 3.5 min on 4 vCPUs (AMD EPYC)."]}}